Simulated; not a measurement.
{"formula": "BaCaCu2P2", "space_group": "P-3m1", "property": "Bader charges", "method": {"name": "r²SCAN, with Bader's analysis of the density", "program": "our DFT code", "known_error": "In our tests on over 100 crystals, our DFT code's and VASP's mean charges of an element differed by 0.01 e in the median, and by about 0.3 e at most, in perchlorates, where our DFT code's match a calculation with all the electrons."}, "notes": ["A Bader charge is not an oxidation state: in a salt it's usually smaller, and in an alloy it also counts how the atoms share the space.", "Our own script averages the atoms' charges, and gives any maximum of the density on a bond between two like atoms of a non-metal or metalloid to those atoms.", "Electrons between the atoms, as in an electride, count as an atom's unless the density has a maximum there."], "values": {"mean_charges_e": {"Ba": 1.28, "Ca": 1.44, "Cu": -0.04, "P": -1.32}, "mean_basin_volumes_Å3": {"Ba": 25.7, "Ca": 13.2, "Cu": 16.5, "P": 26.1}}, "structure": {"cell": {"a": 4.097, "c": 8.537}, "sites": [["Ba", "1a", 0, 0, 0], ["Ca", "1b", 0, 0, 0.5], ["Cu", "2d", "1/3", "2/3", 0.2768], ["P", "2d", "1/3", "2/3", 0.7261]], "relaxed_in": "r²SCAN", "starting_structure": "a calculated one from the Open Quantum Materials Database"}, "ground_state": {"method": "r²SCAN", "program": "our DFT code", "energy_above_hull_meV_per_atom": 5, "magnetic_order": "none"}, "run_times": {"this_property": ["Our DFT code, r²SCAN single point with Bader charges (6 atoms, 882 k-points): 19 s on 4 vCPUs (AMD EPYC)."]}}